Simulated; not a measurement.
{"formula": "Sc3CoAg2", "space_group": "Cmmm", "property": "Bader charges", "method": {"name": "r²SCAN, with Bader's analysis of the density", "program": "our DFT code", "known_error": "In our tests on over 100 crystals, our DFT code's and VASP's mean charges of an element differed by 0.01 e in the median, and by about 0.3 e at most, in perchlorates, where our DFT code's match a calculation with all the electrons."}, "notes": ["Sites are numbered by element in the order of the structure's list, and are given only where an element's atoms differ by 0.05 e or more.", "A Bader charge is not an oxidation state: in a salt it's usually smaller, and in an alloy it also counts how the atoms share the space.", "Our own script averages the atoms' charges, and gives any maximum of the density on a bond between two like atoms of a non-metal or metalloid to those atoms.", "Electrons between the atoms, as in an electride, count as an atom's unless the density has a maximum there.", "The remaining notes are on the crystal's structure and ground state.", "r²SCAN puts the magnetic metals Cr, Fe and Co too low in energy beside many of their compounds, so one that has been made can seem unstable, most of all where that element is among its competing phases.", "r²SCAN can give a metal moments that are too large, or that the real one lacks, and can choose the wrong order."], "values": {"mean_charges_e": {"Sc": 1.5, "Co": -1.58, "Ag": -1.46}, "charges_of_unlike_sites_e": {"Ag1": -1.64, "Ag2": -1.34, "Ag3": -1.43}, "mean_basin_volumes_Å3": {"Sc": 11.7, "Co": 23.0, "Ag": 26.5}}, "structure": {"cell": {"a": 4.673, "b": 13.994, "c": 6.807}, "sites": [["Sc", "4k", 0, 0, 0.2364], ["Sc", "8n", 0, 0.3273, 0.2297], ["Co", "4i", 0, 0.1654, 0], ["Ag", "2b", 0.5, 0, 0], ["Ag", "2c", 0.5, 0, 0.5], ["Ag", "4j", 0, 0.164, 0.5]], "relaxed_in": "r²SCAN", "starting_structure": "a calculated one from the Alexandria database"}, "ground_state": {"method": "r²SCAN", "program": "our DFT code", "energy_above_hull_meV_per_atom": 29, "magnetic_order": "antiferromagnetic"}, "run_times": {"this_property": ["Our DFT code, r²SCAN single point with Bader charges (24 atoms, 192 k-points, spin-polarised): 2.6 min on 16 vCPUs (AMD EPYC)."]}}